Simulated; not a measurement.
{"formula": "TmAu", "space_group": "Pm-3m", "property": "Bader charges", "method": {"name": "r²SCAN, with Bader's analysis of the density", "program": "our DFT code", "known_error": "In our tests on ten compounds of lanthanides with 4f in the core, our DFT code's charge on the lanthanide was 0.03 to 0.08 e higher than VASP's, and no other element's differed by more."}, "notes": ["A Bader charge is not an oxidation state: in a salt it's usually smaller, and in an alloy it also counts how the atoms share the space.", "Our own script averages the atoms' charges, and gives any maximum of the density on a bond between two like atoms of a non-metal or metalloid to those atoms.", "Electrons between the atoms, as in an electride, count as an atom's unless the density has a maximum there.", "The values leave out spin–orbit coupling.", "The remaining notes are on the crystal's structure and ground state.", "A real form can lie above another if it is made at high pressure or temperature. DFT can also misrank two forms, as r²SCAN puts rutile above anatase, and hcp Co above bcc.", "Tm is calculated as trivalent, with its 4f electrons held in the core, so their moment and levels are left out. Its PAW file is pslibrary's, regenerated with an added f projector that was set by agreement with VASP.", "The ground state's values with spin–orbit coupling are our DFT code's without it, plus the changes that VASP finds in r²SCAN, since our DFT code can't add it with our PAW files that hold 4f electrons in the core."], "structure": {"cell": {"a": 3.521}, "sites": [["Tm", "1a", 0, 0, 0], ["Au", "1b", 0.5, 0.5, 0.5]], "relaxed_in": "r²SCAN", "starting_structure": "a measured one from the Crystallography Open Database"}, "values": {"mean_charges_e": {"Tm": 1.66, "Au": -1.66}, "mean_basin_volumes_Å3": {"Tm": 15.4, "Au": 28.2}}, "ground_state": {"method": "r²SCAN", "program": "our DFT code", "energy_above_hull_meV_per_atom": 28, "magnetic_order_without_4f_moments": "none"}, "notes_on_the_results": {"notes": ["The remaining notes are on the crystal's structure and ground state.", "The crystal lies 28 meV per atom above another structure of this formula, one from the Materials Project in space group Cmcm."]}, "run_times": {"this_property": ["Our DFT code, r²SCAN single point with Bader charges (2 atoms, 5,324 k-points): 7 s on 4 vCPUs (AMD EPYC)."]}}